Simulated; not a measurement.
{"property": "capture of carriers at a defect's level", "host": "α-Al₂O₃", "formula": "Al2O3", "space_group": "R-3c", "defect": "C on a site of O next to Si on a site of Al", "symbol": "C_O–Si_Al", "level": "(0/-1)", "series": ["Capture at the levels of C_O–Si_Al in α-Al₂O₃", "Capture at the (0/-1) level of C_O in α-Al₂O₃, alone and with a neighbouring defect", "Capture at the (0/-1) level of Si_Al in α-Al₂O₃, alone and with a neighbouring defect"], "method": "Every value is calculated by DFT, and not measured, in our plane-wave PAW DFT code. Each is under its method's name: the screened hybrid HSE06; DD-r²SCAN, which is r²SCAN with a share of 1/ε∞ = 0.322 of unscreened exact exchange; the middle-range hybrid HISS; or plain r²SCAN, whose gap is too narrow. The cell has 190 sites, on r²SCAN's lattice, with one mean-value k-point and smooth cutoffs centred on 510 eV (HSE06 and HISS) and 540 eV (DD-r²SCAN and r²SCAN). Each charge's start came from a search of many sites, shapes and spins in r²SCAN and HSE06, on an earlier build. HSE06 relaxed those starts. To find two states that a downhill path joins, one charge's structure is then given the other charge and relaxed. Each method relaxed both states at those spins, and followed each along the line through the minima, with closed shells kept unpolarised. Lower electronic states were searched for at both minima's structures, and not at the other points. The points take a looser SCF tolerance than the default, which moved a test's energy by under 0.2 meV. Where the carrier leaves its orbital on the defect, the difference of the two curves is extended as a straight line. Levels have Kumagai and Oba's correction (Phys. Rev. B 89, 195205), and count from that method's own band edges. The ions beyond the cell are added, as a second vibration that a point charge displaces, to the relaxation energies, Huang–Rhys factors, light, barriers and cross-sections. Cross-sections follow Alkauskas, Yan and Van de Walle (Phys. Rev. B 90, 075202), on each method's anharmonic curves. All take HSE06's electron–phonon coupling with the bands within 26 meV of the edge, uncorrected for the cell's charge, and a point charge's Sommerfeld factor at HSE06's harmonic mean mass. That analysis is by our own code. There is no spin–orbit coupling, dispersion term, vibrational entropy or narrowing of the gap by vibrations.", "lab_check": {"result": "This kind missed most of the marks that were set before it was compared with measurements. Only its levels passed. The figures are HSE06's, mostly for Si, Ge and GaN, and no gate oxide or silicon nitride was checked.", "levels": "Passed in HSE06 and DD-r²SCAN, and missed in the other two. 55 of 57 were found, and missed by 0.13 eV on average (10% of the gap), and by up to 0.67. DD-r²SCAN's missed by 0.13, HISS's by 0.18 and r²SCAN's by 0.28. Differences within a host missed by 0.14 eV, which is 90% of their mean size, though those over 0.2 eV had the right sign in 93% of pairs. The only three in oxides (Ga₂O₃ and ZnO) were all about 0.4 eV too shallow (34 to 71% of their depth). HSE06's gaps of GaN and AlN are 8% too narrow, and the other hybrids' 5 to 16% too wide. Oxides' gaps may be further off.", "relaxation_energies": "Missed. 20 were too large by 0.17 eV on average (53% of the measured mean), as an offset and not a factor, and the other hybrids' were larger still. In GaN about 0.07 eV of that comes from how the measured ones are defined. Changes within a host were good to 28%, and those over 0.1 eV had the right sign in 96% of pairs. Ten phonon energies were 37% too low, largely as they leave out the ions beyond the cell.", "light": "Missed. All 16 energies were too low, by 0.45 eV on average (17%; DD-r²SCAN's missed by 12% and HISS's by 11%) and by up to 1.3 in ZnO, though changes over 0.2 eV within a host all had the right sign. Ten widths in GaN were within 11% on average, but their order was unreliable.", "cross_sections": "Missed badly. 30 of 44 got a value. The 16 that release under three times their relaxation energy were off by a median factor of 10, and by up to 10⁵. The other 14 were off by a median factor of about 6,000, and by up to 10¹⁰ or more, nearly all too low, as were all 7 at attractive centres.", "barriers": "Missed. The cross-sections' own had a value for only 11, which missed by 0.02 eV on average, or as much as their size. Of the 16 classical barriers on the curves, 8 were under 0.1 eV, and the rest were 0.12 to 2.3 eV. So a high barrier or a small cross-section here doesn't show that the real capture is slow."}, "known_error": "A random sample, of 69 levels of 25 defects, was repeated in HSE06 in a cell about twice as large, at one k-point. In gaps over 2 eV the levels moved by 0.3% of the gap on average, the relaxation energies by 1.5% of their mean and the barriers by 5% of theirs. In narrower gaps those were 1.3%, 7% and 27%, the last mostly in a few cases. Cross-sections typically moved under twofold, but at worst by over 10⁵ (in Ge). By the later, fuller set of those repeats, about one in nine distances between the minima, and one in seven Huang–Rhys factors, moved by 10% or more. Searching 26 crossings in all coordinates changed their barriers by about 20% of their mean, and lowered 5 by over 0.1 eV. In a small cell, VASP's HSE06 repeated 172 sums of the two relaxation energies to 0.3% of their mean in the wider gaps, and to 0.5% in the narrower. In one more it ended in another electronic state, and was 55% higher. A barrier that rests on an extended curve is rough. Searching 61 defects again, with three times the random moves, found a lower state at 7 of their 183 stable charges (4%).", "definitions": "Q is the mass-weighted distance along the straight line from the higher charge's minimum (x = 0) to the lower's (x = 1). A charge's relaxation energy is its energy at the other's structure above its own minimum. Its phonon energy is from the cell's curvature along Q about that minimum, and its Huang–Rhys factor counts the phonons in its relaxation. A barrier on the curves is the least classical energy at which the two states meet, with the carrier at its band's edge. Tunnelling or a crossing off the line can make a real activation energy far lower, and a repulsive centre's field adds to it. Marcus's is (released − λ)²/4λ, for the mean relaxation energy λ, where the two are within twofold. A capture is inverted if it releases more than the final charge's relaxation energy. Light's energies are vertical ones, between the level and that band's edge. They're given where they lie in the gap and both charges keep the carrier on the defect, and don't show that it glows. A width is at half height, for a Gaussian. It takes one vibration along the line for all those in the cell, and so is narrower than they would give wherever soft and stiff ones both take part. A cross-section is for direct capture by many phonons alone, into one final structure, and is the coefficient over √(3kT/m), with the density-of-states mass. It leaves out capture through excited or hydrogen-like states, other vibrations, Auger capture and light, so a real one can be far larger. The carrier is taken to be in its band, though many oxides trap holes by themselves. A host's atom between the sites, with an empty site beside it, has sometimes just swung aside by about 1 Å, with its bonds whole. A small v is a vacancy.", "band_gap_eV": {"HSE06": 8.11, "DD-r²SCAN": 10.15, "HISS": 9.45, "r²SCAN": 7.15}, "level_above_valence_band_eV": {"HSE06": 4.76, "DD-r²SCAN": 5.99, "HISS": 5.52, "r²SCAN": 4.04}, "distance_between_the_minima_u½Å": {"HSE06": 1.32, "DD-r²SCAN": 1.38, "HISS": 1.37, "r²SCAN": 1.34}, "longest_move_of_an_atom_Å": {"HSE06": 0.13, "DD-r²SCAN": 0.14, "HISS": 0.14, "r²SCAN": 0.14}, "part_of_each_relaxation_energy_from_ions_beyond_the_cell_eV": 0.39, "states": [{"charge": 0, "net_spin_μB": 1, "structure_in_HSE06": "One C lies on a 4-fold site of O, with 1 Si at 1.80 Å and 3 Al at 1.92 to 2.04 Å. One Si lies on a 6-fold site of Al, with 5 O at 1.79 to 1.99 Å and 1 C at 1.80 Å. Those two atoms are 1.80 Å apart.", "relaxation_energy_eV": {"HSE06": 1.39, "DD-r²SCAN": 1.47, "HISS": 1.48, "r²SCAN": 1.38}, "phonon_energy_meV": {"HSE06": 69, "DD-r²SCAN": 69, "HISS": 70, "r²SCAN": 69}, "Huang_Rhys_factor": {"HSE06": 18.0, "DD-r²SCAN": 19.0, "HISS": 19.0, "r²SCAN": 18.0}}, {"charge": -1, "net_spin_μB": 0, "structure_in_HSE06": "One C lies on a 4-fold site of O, with 1 Si at 1.73 Å and 3 Al at 1.86 to 1.93 Å. One Si lies on a 6-fold site of Al, with 1 C at 1.73 Å and 5 O at 1.80 to 2.05 Å. Those two atoms are 1.73 Å apart.", "relaxation_energy_eV": {"HSE06": 1.37, "DD-r²SCAN": 1.44, "HISS": 1.45, "r²SCAN": 1.37}, "phonon_energy_meV": {"HSE06": 69, "DD-r²SCAN": 68, "HISS": 69, "r²SCAN": 68}, "Huang_Rhys_factor": {"HSE06": 18.0, "DD-r²SCAN": 19.0, "HISS": 19.0, "r²SCAN": 18.0}}], "electron_capture": {"reaction": "C_O–Si_Al(0) + e⁻ → C_O–Si_Al(-1)", "centre": "neutral", "energy_released_eV": {"HSE06": 3.36, "DD-r²SCAN": 4.16, "HISS": 3.93, "r²SCAN": 3.11}, "Marcus's_barrier_eV": {"HSE06": 0.71, "DD-r²SCAN": 1.25, "HISS": 1.04, "r²SCAN": 0.55}, "emitted_light_eV": {"HSE06": 1.99, "DD-r²SCAN": 2.71, "HISS": 2.48, "r²SCAN": 1.75}, "its_width_at_0_K_eV": {"HSE06": 0.77, "DD-r²SCAN": 0.79, "HISS": 0.79, "r²SCAN": 0.77}, "absorbed_light_that_frees_the_carrier_eV": {"HSE06": 4.75, "DD-r²SCAN": 5.63, "HISS": 5.4, "r²SCAN": 4.49}, "direct_multiphonon_cross_section_at_300_K_cm²": {"HSE06": 2.5e-22, "DD-r²SCAN": "under 1e-24", "HISS": 1.6e-24, "r²SCAN": 2.5e-21}, "in_HSE06": {"coupling_eV_per_u½Å": 0.0041, "coupling_taken_at": "C_O–Si_Al(-1)", "Sommerfeld_factor_at_300_K": 1.0, "coefficient_at_300_K_cm³_per_s": 4.7e-15, "cross_section_cm²": {"150 K": 1.9e-22, "450 K": 6.3e-22}, "its_activation_energy_near_300_K_eV": 0.04}}, "hole_capture": {"reaction": "C_O–Si_Al(-1) + h⁺ → C_O–Si_Al(0)", "centre": "attractive", "energy_released_eV": {"HSE06": 4.76, "DD-r²SCAN": 5.99, "HISS": 5.52, "r²SCAN": 4.04}, "barrier_on_the_curves_eV": {"DD-r²SCAN": "over 2.5", "HISS": "over 2.5"}, "Marcus's_barrier_eV": {"HSE06": 2.06, "DD-r²SCAN": "over 2.5", "HISS": "over 2.5", "r²SCAN": 1.29}, "emitted_light_eV": {"HSE06": 3.36, "DD-r²SCAN": 4.52, "HISS": 4.04, "r²SCAN": 2.66}, "its_width_at_0_K_eV": {"HSE06": 0.78, "DD-r²SCAN": 0.81, "HISS": 0.81, "r²SCAN": 0.78}, "absorbed_light_that_frees_the_carrier_eV": {"HSE06": 6.13, "DD-r²SCAN": 7.44, "HISS": 6.97, "r²SCAN": 5.4}, "doubts_on_the_cross_section": "In HSE06 the capture releases over three times its relaxation energy, where one vibration gives far too little, and other routes usually take over. An attractive centre often captures much faster through its hydrogen-like states.", "direct_multiphonon_cross_section_at_300_K_cm²": {"HSE06": "under 1e-24", "DD-r²SCAN": "under 1e-24", "HISS": "under 1e-24", "r²SCAN": "under 1e-24"}, "in_HSE06": {"coupling_eV_per_u½Å": 0.0011, "coupling_taken_at": "C_O–Si_Al(0)", "Sommerfeld_factor_at_300_K": 15.0}}, "agreement_between_methods": {"the_level_lies": {"in the gap's upper half": "HSE06, DD-r²SCAN, HISS and r²SCAN"}, "the_lower_barrier_on_the_curves_is": {"the electron's": "HSE06, DD-r²SCAN, HISS and r²SCAN"}, "the_electron's_capture_is": {"inverted": "HSE06, DD-r²SCAN, HISS and r²SCAN"}, "the_hole's_capture_is": {"inverted": "HSE06, DD-r²SCAN, HISS and r²SCAN"}, "range_of_λ_among_the_hybrids_as_percent_of_its_mean": 6}, "atoms_in_HSE06": {"orbital_that_takes_the_carrier": "By Löwdin's projections at x = 0.5 and one k-point, which can make like atoms differ, it has 68% on C1 (mostly p), and 0% on the half of the atoms that is furthest from the defect.", "bonds_and_near_distances_that_change_most_Å_from_0_to_-1": ["O3–Si1 1.865 → 1.981", "O4–Si1 1.914 → 2.030", "Al3–C1 2.040 → 1.934", "Al4–O7 1.974 → 1.894", "Al2–O6 1.959 → 2.036", "Al2–C1 1.998 → 1.921"], "columns": "atom | place at x = 0, in Å from the defect's middle | move to x = 1, in Å | moments at x = 0 and 1, in μB | Bader charges likewise", "nearest_atoms": ["C1 | -0.35 0.71 0.42 | 0.02 0.05 0.02 | 0.58 0.00 | -2.30 -2.94", "Si1 | 0.35 -0.71 -0.42 | -0.01 0.07 0.11 | 0.06 0.00 | 3.21 3.14", "O1 | -0.50 -2.06 0.39 | -0.01 0.00 0.01 | 0.00 0.00 | -1.72 -1.72", "O2 | 1.96 -0.79 0.40 | 0.04 -0.02 0.01 | 0.02 0.00 | -1.71 -1.73", "O3 | 1.07 -1.91 -1.66 | 0.00 0.00 0.01 | 0.00 0.00 | -1.71 -1.71", "O4 | -1.06 -0.71 -1.71 | -0.02 -0.02 -0.04 | 0.02 0.00 | -1.71 -1.72", "Al1 | -2.05 0.67 1.32 | 0.04 0.02 -0.08 | 0.04 0.00 | 2.55 2.53", "O5 | 1.12 0.54 -1.76 | 0.01 0.01 -0.01 | 0.01 0.00 | -1.71 -1.72", "Al2 | 0.42 2.05 -0.84 | -0.06 -0.03 0.01 | 0.05 0.00 | 2.56 2.55", "Al3 | 0.30 2.10 1.76 | 0.01 -0.08 -0.01 | 0.06 0.00 | 2.57 2.55", "O6 | 1.89 2.12 0.45 | 0.03 0.01 0.01 | 0.01 0.00 | -1.73 -1.73", "O7 | 1.27 0.71 2.61 | 0.06 0.00 0.07 | 0.04 0.00 | -1.72 -1.74", "Al4 | 2.73 0.71 3.94 | 0.01 -0.01 0.01 | 0.00 0.00 | 2.59 2.59"]}, "curves_in_HSE06": {"columns": "x | Q in u½Å | the cell's energy in eV above its own minimum, of C_O–Si_Al(0) | of C_O–Si_Al(-1). Brackets mark a point that the curve leaves out, as one charge's electrons are changing their state there or before it, and a dash one that wasn't obtained.", "points": ["-1.59 | -2.11 | 2.603 | 6.392", "-1.17 | -1.55 | 1.402 | 4.546", "-0.77 | -1.02 | 0.602 | 3.036", "-0.37 | -0.50 | 0.141 | 1.838", "0.00 | 0.00 | 0.000 | 0.976", "0.25 | 0.33 | 0.063 | 0.551", "0.50 | 0.66 | 0.251 | 0.245", "0.75 | 0.99 | 0.562 | 0.061", "1.00 | 1.32 | 0.997 | 0.000", "1.38 | 1.82 | 1.885 | 0.141", "1.78 | 2.35 | 3.123 | 0.602", "2.18 | 2.89 | 4.686 | 1.402", "2.61 | 3.45 | 6.614 | 2.604"]}, "host_crystal": {"primitive_cell_Å": ["-4.7596 0.0000 0.0000", "2.3798 -4.1219 0.0000", "-2.3798 1.3740 4.3321"], "supercell_matrix": [[-2, -3, -1], [0, 2, -1], [3, 0, -1]], "nearest_image_Å": 12.7, "means_over_directions_in_r²SCAN": {"optical_permittivity": 3.1, "static_permittivity": 10.1, "mean_longitudinal_optical_phonon_meV": 108}, "masses_of_one_band_and_valley_in_HSE06": {"electron": {"density_of_states": 0.38, "harmonic_mean": 0.38}, "hole": {"density_of_states": 2.1, "harmonic_mean": 0.9}}}, "run_times": ["HSE06 relaxation and search for lower electronic states in our DFT code, 3 runs (190 atoms): 19 to 42 s each on one H100.", "HSE06 in our DFT code: both charges' relaxations, the points of both curves, and the searches for lower electronic states (190 atoms): 143 s on one H100.", "HSE06 relaxation of the perfect supercell, and band edges in the primitive cell, in our DFT code (190 atoms): 22 s on one H200.", "HSE06 electron–phonon couplings with the band edges in our DFT code (190 atoms): 105 s on one H100.", "DD-r²SCAN in our DFT code: both charges' relaxations, the points of both curves, and the searches for lower electronic states (190 atoms): 206 s on one H100.", "DD-r²SCAN relaxation of the perfect supercell, and band edges in the primitive cell, in our DFT code (190 atoms): 14 s on one H200.", "HISS in our DFT code: both charges' relaxations, the points of both curves, and the searches for lower electronic states (190 atoms): 205 s on one H100.", "HISS relaxation of the perfect supercell, and band edges in the primitive cell, in our DFT code (190 atoms): 28 s on one H200.", "r²SCAN in our DFT code: both charges' relaxations, the points of both curves, and the searches for lower electronic states (190 atoms): 755 s on 32 vCPUs (AMD EPYC 9755).", "r²SCAN relaxation of the perfect supercell, and band edges in the primitive cell, in our DFT code (190 atoms): 12 s on 32 vCPUs (AMD EPYC)."]}